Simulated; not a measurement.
{"formula": "Zn3WN4", "space_group": "Pmn2_1", "property": "point defect", "of": {"defect": "interstitial Zn"}, "method": {"name": "HSE06 supercell at one k-point, with the atoms held where r²SCAN left them after a search in PBEsol, and corrected for its size", "program": "VASP 6.6.1, with our DFT code for the band gap and the permittivities, and pydefect 0.10.1 for the correction", "known_error": "This sort of defect wasn't checked systematically, but donors' levels deeper than 0.1 eV were 0.3 eV from measured ones on average, and anion vacancies' 0.5 eV."}, "notes": ["Charges from +2 to 0 were calculated, in a supercell of 64 atoms whose images lie 10.1 Å apart. There, at one mean-value k-point, away from Γ, VASP relaxed seven defect structures with PBEsol, and then, with r²SCAN, the best at each charge that the defect held. A relaxation stops, often at its first step in the second functional, once it is predicted to gain under 4 meV more in the first or 8 meV in the second, and that gain is counted. One that runs out of steps may have up to 50 meV left. The size correction (after Kumagai and Oba) uses a static permittivity of 11.4 to 13.6 by axis.", "VASP then ran HSE06 on three of the defect's structures and on the perfect cell, with the atoms held. Those are the states that were stable in r²SCAN or might become so, and the hybrid hasn't tested any other charge. The valence-band top is the perfect cell's highest level, moved by r²SCAN's step from its k-point to the true top, and the gap of 3.8 eV is HSE06's by our DFT code. These values leave out spin–orbit coupling, which hardly changes the ground state's gap.", "Only its likeliest places were calculated, so a lower one may have been missed. Only the nearest neighbours are listed, so longer bonds may be left out.", "The remaining notes are on the crystal's structure and ground state.", "The gap in r²SCAN is typically 20 to 30% too narrow, by our tests."], "caution": "Some of these results are doubtful; see the notes after them.", "structure": {"cell": {"a": 6.514, "b": 5.634, "c": 5.309}, "sites": [["Zn", "2a", 0, 0.1676, 0], ["Zn", "4b", 0.2487, 0.3324, 0.4993], ["W", "2a", 0, 0.83, 0.5], ["N", "2a", 0, 0.1433, 0.6163], ["N", "2a", 0, 0.8292, 0.1498], ["N", "4b", 0.2366, 0.6735, 0.6159]], "relaxed_in": "r²SCAN", "starting_structure": "a calculated one from the Materials Project"}, "values": {"host_band_gap_eV": 3.84, "stable_charges": [2, 0], "further_charges_may_be_stable": true, "transition_levels": [{"charges": "+2/0", "above_valence_band_eV": 2.78, "below_conduction_band_eV": 1.06}]}, "ground_state": {"method": "r²SCAN", "program": "our DFT code", "energy_above_hull_meV_per_atom": 0, "magnetic_order": "none"}, "notes_on_the_results": {"notes": ["As the Fermi level rises through the gap, the defect's charge goes from +2 to 0. (+2/0) lies 2.78 eV above the valence-band top and 1.06 eV below the conduction-band bottom. It takes more than one electron at once, but there the charge +1 lies 0.00 eV higher, so near that a negative U isn't shown. No negative state was found to be stable in the gap.", "Counting from the valence-band top, the study from r²SCAN's energies, in the same gap, has (+2/+1) at 2.66 eV; (+1/0) at 2.71 eV.", "At a charge of +2, it has 3 N at 1.92 to 2.07 Å. At a charge of 0, it has 3 N at 1.97 to 2.14 Å and 1 Zn at 2.40 Å.", "No run was made at a negative charge, since the search stops where PBEsol shows no level of the defect's own for more electrons, so such a state isn't ruled out.", "HSE06 often makes so wide a gap too narrow, by a few tenths of an eV or, in the widest, by over 2 eV, so levels may lie further from one edge or both than is given, and one just inside the true gap may be missed."]}, "run_times": {"this_property": ["Our DFT code, r²SCAN single point (16 atoms, 48 k-points): 11 s on 4 vCPUs (AMD EPYC).", "Our DFT code, HSE06 single point with band energies (16 atoms, 54 k-points, bands at 6 k-points): 1.8 min on 16 vCPUs (AMD EPYC).", "Our DFT code, r²SCAN single point with band energies (16 atoms, 108 k-points, bands at 4 k-points): 21 s on 4 vCPUs (AMD EPYC).", "Our DFT code, r²SCAN DFPT Γ-point phonons, permittivity and Born charges with their ground state (16 atoms, 48 k-points, further k-points of its own for the field's response): 45 s on 16 vCPUs (AMD EPYC).", "pydefect, finite-size charge corrections, 9 runs: 1 to 3 s each on 4 vCPUs, summing to 19 s.", "Its runs, timed or not, include those on the perfect crystal, and the semilocal search for the defect's structures."]}}